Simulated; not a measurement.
{"formula": "CaLa5Mg4", "space_group": "P4/mmm", "property": "magnetic ground state among collinear orders", "method": {"name": "r²SCAN", "program": "dft", "known_error": "On metals with no moment on V to Ni or in an f shell in our tests, it told rightly whether a magnet has a net moment or is an antiferromagnet in 4 of 7, gave moments to 7 of 18 that have no magnetic order, and made weak magnets' moments several times too large. Its competing phases and elements may have used any of our builds. Put on one zero, their energies agreed within 0.13 meV per atom in nine of ten, but about one magnetic run in fifty ended in another state."}, "notes": ["The moments are spins alone, and a site's is that within a sphere whose radius is about 0.4 of its atom's shortest bond.", "A label such as La1 counts that element's sites, in the structure's order."], "caution": "Some of these results are doubtful; see the notes after them.", "values": {"magnetic_order": "antiferromagnetic", "kind_of_order_is_decided_in_this_method": true, "net_moment_μB_per_formula_unit": 0.0, "site_moments_μB": {"La1": [0.12, -0.12], "La2": [0.22, -0.22], "La3": [0.1, -0.1]}}, "structure": {"cell": {"a": 3.991, "c": 20.997}, "sites": [["Ca", "1a", 0, 0, 0], ["La", "1d", 0.5, 0.5, 0.5], ["La", "2h", 0.5, 0.5, 0.1248], ["La", "2h", 0.5, 0.5, 0.3104], ["Mg", "2g", 0, 0, 0.2163], ["Mg", "2g", 0, 0, 0.4051]], "relaxed_in": "r²SCAN", "starting_structure": "a calculated one from the Alexandria database"}, "ground_state": {"method": "r²SCAN", "program": "dft", "energy_above_hull_meV_per_atom": 16}, "notes_on_the_results": {"notes": ["By their coarse meshes of k-points, the list's energies can be several meV off.", "Spins are parallel out to 3.99 Å, and opposed in all of the La2–La2 pairs at 5.24 Å and in none of the La1–La1 pairs at 5.64 Å. The spins form (001) layers 5.2 to 7.9 Å apart, three up and three down. Only some starts reach its moments, and DFT often gives such a metal moments that the real one lacks, so this one's may not be real.", "This is the lowest state found from eight collinear starts. The list's distances and energies, per magnetic atom, are from rougher runs with fewer k-points, on the structure relaxed from parallel spins. With the two compared states relaxed and with the full k-points, this state lies 7.8 meV per magnetic atom below the state without moments. The atoms that count as magnetic here are 3/5 of the La."]}}